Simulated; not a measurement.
{"material": "amorphous SiO₂/largely crystalline HfO₂ with an oxide layer of 75% Mo and 25% Ba", "family": "dipole layers between amorphous silica and largely crystalline hafnia", "design": {"dopant": "Mo", "codopant": "Ba", "share": 25}, "added_cations_1e14_per_cm2": {"Ba": 1.81, "Mo": 5.44}, "method": "Learned potentials made this structure. NEP89 quenched the two films, and PET-MAD relaxed them, and then, with every mass set to 25 u, melted the middle of the stack at 5000 K, held it at 3200 K for 4.5 ps, cooled it to 1400 K in 9 ps and then to 100 K, and relaxed it. r²SCAN at 500 eV (PAW, Γ point, dipole correction) then relaxed it for up to 12 steps, towards 0.12 eV/Å. Atoms tagged 0 stayed where the potentials put them, and those tagged 2 moved as one body. The undoped stacks' and crystalline oxides' values were calculated beforehand in the DFT code, with the same PAW files. A threshold shift is the vacuum step of a blank, which is the same stack with a layer of HfO₂, less this stack's.", "check_against_measurements": "This method missed its check: for six elements, differences between mean shifts were 0.32 V off, where 0.25 was allowed and predicting no change gives 0.44. That supports a large change's direction, and not its size. The other quantities are unchecked. No measured shift was compared for Ba. No measured shift was compared for Mo.", "limits": "There is no silicon channel, gate metal or fixed charge, and the layer was put at the interface by hand. The potentials have no explicit long-range electrostatics. PET-MAD's energies favour large dipoles more than r²SCAN's do, so it probably exaggerates differences between layers. The slab's free faces can set its gap. The melt's height is fixed by an assumed volume for each oxide, which the added thickness mostly repeats.", "note": "This is one small glass. Its step scatters from glass to glass by 0.6 to 1.2 V, depending on the layer, so only the mean of many is a prediction. A state's shares are as the DFT code divides it among the atoms, and another division would give other shares.", "zero_of_the_shifts": "The blank only adds HfO₂ to HfO₂, which should shift nothing, yet its vacuum step lies 0.26 ± 0.05 V from that of the stack with no layer, for an unknown cause. So the zero of these shifts is unsure by about that much, and those from the blank were mostly more negative than the measured ones.", "threshold_shift_of_all_cells_V": {"mean": -0.727, "standard_error": 0.089, "cells": 125, "mean_from_the_stack_with_no_layer": -0.458}, "r2SCAN": {"vacuum_step_hafnia_less_silica_eV": -1.087, "slab_gap_eV": 1.519, "highest_filled_state_shares": {"O": 0.93, "Si": 0.04, "Hf": 0.0, "Mo": 0.01, "Ba": 0.02}, "lowest_empty_state_shares": {"O": 0.39, "Si": 0.0, "Hf": 0.05, "Mo": 0.56, "Ba": 0.0}, "threshold_shift_V": 0.06, "largest_force_left_eV_per_angstrom": 0.085, "dopants": {"Ba": {"effective_coordination_number": 5.58, "oxygen_bond_angstrom": 2.709, "share_of_its_oxygens_on_Si": 0.44, "share_of_its_oxygens_on_Hf": 0.11}, "Mo": {"effective_coordination_number": 3.96, "oxygen_bond_angstrom": 1.782, "share_of_its_oxygens_on_Si": 0.08, "share_of_its_oxygens_on_Hf": 0.6}}, "Si_O_Si_bridges": 46, "oxygens_on_one_Si": 4, "O_O_bonds": 0}, "structure_from_the_learned_potentials": {"cell_angstrom": [10.5, 10.5, 31.0], "elements": "O Si O Si O O O O O O Si O Si O O O O Si O Si O O O Si O O Si O O O O Si Si Si O O Si O Si O O O O O O O Si Si Si O Si O Si Si O Si O O O O Si O Si Si O O O O O O Si O O Hf O O O O O O O Hf O O Hf O O Hf Hf Hf Hf O O O O O Hf O O O O O Hf O Hf Hf Hf O Hf O Hf Hf O O O Hf O Hf Hf O O O O Hf O O O O O O Hf O O Hf O O Hf O O Hf Hf O O O O O O O O O O O O Mo O O Mo O O O Mo O O Mo Mo O O Ba O Ba O Mo", "tags": "1000110001011011010110111001100111110001110011100010011110000100000001001121121222111222111222112121122121211221121121122122122221122211211222111111111111111111111111111111", "positions_angstrom": [[1.237, 3.078, 10.702], [8.499, 0.38, 6.688], [6.005, 5.307, 8.28], [9.253, 5.872, 7.222], [6.777, 2.553, 12.379], [7.048, 3.47, 10.027], [2.183, 1.842, 8.468], [8.112, 10.235, 8.131], [0.698, 2.908, 6.548], [6.248, 8.992, 9.576], [9.8, 2.844, 7.395], [9.564, 5.451, 10.691], [0.992, 1.888, 9.614], [5.594, 0.103, 7.661], [3.227, 6.186, 11.775], [8.784, 1.438, 11.206], [1.512, 9.627, 8.137], [6.5, 8.079, 10.868], [10.091, 1.973, 8.731], [9.255, 6.904, 10.05], [4.515, 4.409, 10.118], [7.318, 10.379, 5.676], [6.549, 0.973, 10.036], [4.652, 5.536, 11.28], [6.604, 8.936, 12.246], [7.854, 5.862, 6.39], [1.434, 7.113, 6.373], [9.925, 9.742, 12.415], [2.808, 8.281, 10.103], [1.994, 0.681, 6.108], [9.397, 4.352, 7.761], [10.46, 8.233, 12.121], [10.16, 0.742, 11.762], [1.166, 3.184, 12.384], [9.713, 6.962, 12.882], [3.956, 8.656, 12.468], [5.011, 2.874, 6.473], [5.503, 6.865, 6.172], [4.252, 7.87, 6.18], [7.918, 7.382, 10.757], [1.53, 8.092, 12.494], [0.689, 0.548, 10.501], [9.069, 6.907, 8.486], [4.816, 9.271, 5.464], [10.4, 7.948, 10.518], [5.431, 6.869, 10.816], [6.691, 3.992, 13.152], [2.5, 8.381, 8.528], [2.096, 2.129, 6.864], [8.59, 2.023, 6.665], [2.858, 7.774, 11.63], [5.71, 4.23, 5.891], [5.738, 3.947, 9.156], [9.487, 5.396, 12.313], [5.391, 4.809, 12.511], [7.328, 2.094, 10.916], [0.12, 4.406, 12.821], [1.685, 7.072, 7.993], [0.053, 6.23, 6.255], [9.991, 10.393, 6.381], [1.025, 9.971, 6.607], [2.497, 3.516, 13.148], [6.66, 10.376, 8.843], [6.28, 5.552, 6.679], [3.852, 8.416, 7.647], [5.303, 1.534, 5.591], [3.381, 3.003, 6.438], [5.571, 2.79, 8.017], [1.128, 8.597, 5.778], [0.342, 1.792, 12.777], [5.718, 0.02, 6.038], [2.946, 6.941, 5.687], [5.42, 0.144, 13.778], [7.863, 1.251, 18.444], [6.391, 9.116, 23.716], [1.096, 0.087, 21.897], [7.626, 8.134, 18.523], [6.388, 3.869, 23.717], [6.498, 0.046, 19.654], [8.141, 3.543, 25.528], [8.141, 8.794, 25.529], [4.639, 4.983, 24.011], [1.195, 5.388, 21.879], [9.039, 10.471, 19.639], [9.778, 0.849, 21.445], [9.89, 9.117, 23.712], [1.147, 1.101, 25.476], [8.139, 10.232, 24.003], [0.737, 3.447, 19.274], [2.562, 1.641, 21.384], [8.044, 3.953, 20.24], [9.893, 1.142, 23.522], [4.641, 1.101, 25.475], [2.887, 3.87, 23.718], [6.497, 5.144, 19.658], [4.586, 2.384, 21.413], [4.641, 10.231, 24.003], [4.906, 10.377, 21.901], [1.138, 3.541, 25.536], [1.264, 6.879, 19.686], [7.787, 9.034, 14.943], [6.39, 6.393, 23.526], [2.889, 7.647, 25.107], [4.398, 3.282, 17.972], [2.889, 2.394, 25.103], [5.607, 6.762, 18.692], [9.89, 2.396, 25.104], [1.357, 4.76, 17.733], [3.451, 9.069, 16.656], [1.135, 8.794, 25.53], [1.14, 4.981, 24.01], [9.954, 6.232, 21.386], [3.974, 0.448, 17.338], [2.892, 1.147, 23.515], [4.973, 8.701, 15.446], [2.969, 6.242, 21.271], [4.636, 3.541, 25.531], [4.708, 3.916, 20.039], [4.318, 9.486, 20.221], [9.893, 3.866, 23.717], [8.133, 1.104, 25.473], [2.615, 3.442, 20.113], [1.146, 6.353, 25.479], [1.139, 10.233, 24.002], [4.47, 5.042, 21.797], [2.894, 6.397, 23.523], [2.888, 9.121, 23.721], [9.889, 6.393, 23.526], [8.142, 6.353, 25.481], [7.977, 10.281, 21.884], [6.353, 1.295, 21.434], [6.388, 1.143, 23.517], [4.641, 8.79, 25.529], [6.391, 7.645, 25.108], [0.543, 2.361, 20.952], [6.487, 2.602, 19.684], [9.89, 7.649, 25.105], [8.352, 5.162, 21.847], [3.329, 8.119, 21.126], [6.388, 2.396, 25.101], [8.142, 4.983, 24.008], [4.64, 6.35, 25.485], [9.168, 0.515, 17.036], [1.06, 1.895, 18.059], [9.106, 7.985, 20.865], [6.308, 6.965, 14.029], [8.051, 4.895, 12.87], [6.574, 1.613, 16.908], [6.215, 8.199, 20.636], [4.48, 8.513, 18.38], [4.179, 2.336, 15.329], [5.819, 6.149, 16.964], [2.754, 9.986, 14.855], [6.344, 8.691, 14.121], [2.523, 7.196, 16.822], [3.035, 0.444, 19.959], [7.759, 8.911, 20.084], [1.437, 9.632, 17.201], [0.803, 1.25, 15.399], [9.064, 2.794, 18.807], [1.236, 6.531, 17.918], [3.088, 0.901, 12.321], [3.922, 5.822, 19.411], [3.736, 10.283, 13.389], [4.798, 1.952, 16.871], [9.858, 4.949, 19.792], [6.448, 3.994, 14.713], [7.944, 5.848, 15.716], [10.207, 6.942, 17.278], [3.795, 4.879, 14.703], [8.233, 2.334, 21.484], [0.471, 0.63, 16.911]]}, "structure_after_r2SCAN": {"cell_angstrom": [10.5, 10.5, 31.0], "elements": "O Si O Si O O O O O O Si O Si O O O O Si O Si O O O Si O O Si O O O O Si Si Si O O Si O Si O O O O O O O Si Si Si O Si O Si Si O Si O O O O Si O Si Si O O O O O O Si O O Hf O O O O O O O Hf O O Hf O O Hf Hf Hf Hf O O O O O Hf O O O O O Hf O Hf Hf Hf O Hf O Hf Hf O O O Hf O Hf Hf O O O O Hf O O O O O O Hf O O Hf O O Hf O O Hf Hf O O O O O O O O O O O O Mo O O Mo O O O Mo O O Mo Mo O O Ba O Ba O Mo", "tags": "1000110001011011010110111001100111110001110011100010011110000100000001001121121222111222111222112121122121211221121121122122122221122211211222111111111111111111111111111111", "positions_angstrom": [[1.212, 3.107, 10.687], [8.499, 0.38, 6.688], [6.005, 5.307, 8.28], [9.253, 5.872, 7.222], [6.763, 2.522, 12.355], [7.049, 3.482, 10.025], [2.183, 1.842, 8.468], [8.112, 10.235, 8.131], [0.698, 2.908, 6.548], [6.268, 8.99, 9.595], [9.8, 2.844, 7.395], [9.62, 5.479, 10.711], [0.989, 1.897, 9.614], [5.594, 0.103, 7.661], [3.108, 6.119, 11.746], [8.794, 1.464, 11.189], [1.512, 9.627, 8.137], [6.401, 7.98, 10.829], [10.091, 1.973, 8.731], [9.159, 6.882, 10.056], [4.466, 4.372, 10.07], [7.318, 10.379, 5.676], [6.554, 0.976, 10.026], [4.543, 5.487, 11.25], [6.53, 8.732, 12.27], [7.854, 5.862, 6.39], [1.434, 7.113, 6.373], [9.901, 9.802, 12.472], [2.77, 8.278, 10.11], [1.994, 0.681, 6.108], [9.397, 4.352, 7.761], [10.346, 8.277, 12.13], [10.158, 0.781, 11.782], [1.153, 3.224, 12.366], [9.611, 6.994, 12.887], [3.839, 8.576, 12.538], [5.011, 2.874, 6.473], [5.503, 6.865, 6.172], [4.252, 7.87, 6.18], [7.721, 7.107, 10.691], [1.421, 8.058, 12.419], [0.7, 0.573, 10.531], [9.069, 6.907, 8.486], [4.816, 9.271, 5.464], [10.141, 8.07, 10.534], [5.227, 6.875, 10.761], [6.654, 3.97, 13.096], [2.5, 8.381, 8.528], [2.096, 2.129, 6.864], [8.59, 2.023, 6.665], [2.779, 7.717, 11.62], [5.71, 4.23, 5.891], [5.738, 3.947, 9.156], [9.463, 5.414, 12.329], [5.36, 4.763, 12.429], [7.334, 2.097, 10.896], [0.115, 4.446, 12.838], [1.685, 7.072, 7.993], [0.053, 6.23, 6.255], [9.991, 10.393, 6.381], [1.025, 9.971, 6.607], [2.502, 3.523, 13.1], [6.66, 10.376, 8.843], [6.28, 5.552, 6.679], [3.852, 8.416, 7.647], [5.303, 1.534, 5.591], [3.381, 3.003, 6.438], [5.571, 2.79, 8.017], [1.128, 8.597, 5.778], [0.322, 1.851, 12.787], [5.718, 0.02, 6.038], [2.946, 6.941, 5.687], [5.33, -0.075, 13.895], [7.483, 0.79, 18.429], [6.015, 8.653, 23.682], [0.723, -0.373, 21.866], [7.298, 7.688, 18.485], [6.013, 3.406, 23.683], [6.138, -0.396, 19.64], [7.766, 3.08, 25.494], [7.765, 8.331, 25.495], [4.263, 4.52, 23.977], [0.826, 4.918, 21.841], [8.675, 9.993, 19.612], [9.41, 0.381, 21.411], [9.514, 8.654, 23.679], [0.772, 0.638, 25.442], [7.764, 9.769, 23.969], [0.367, 2.976, 19.168], [2.192, 1.174, 21.329], [7.678, 3.501, 20.189], [9.517, 0.68, 23.488], [4.266, 0.638, 25.441], [2.511, 3.407, 23.684], [6.14, 4.706, 19.599], [4.207, 1.934, 21.368], [4.265, 9.768, 23.97], [4.527, 9.937, 21.868], [0.762, 3.078, 25.502], [0.947, 6.468, 19.678], [7.504, 8.58, 15.029], [6.014, 5.93, 23.492], [2.514, 7.184, 25.074], [4.087, 2.957, 17.881], [2.514, 1.931, 25.069], [5.25, 6.346, 18.687], [9.514, 1.934, 25.07], [1.051, 4.361, 17.726], [3.134, 8.721, 16.63], [0.76, 8.331, 25.496], [0.764, 4.518, 23.976], [9.583, 5.753, 21.356], [3.619, 0.115, 17.329], [2.517, 0.684, 23.482], [4.642, 8.448, 15.403], [2.594, 5.805, 21.247], [4.26, 3.078, 25.498], [4.328, 3.472, 19.995], [3.967, 9.037, 20.196], [9.517, 3.403, 23.683], [7.757, 0.641, 25.439], [2.25, 2.952, 20.015], [0.77, 5.89, 25.446], [0.763, 9.77, 23.968], [4.08, 4.578, 21.749], [2.519, 5.934, 23.489], [2.513, 8.658, 23.687], [9.514, 5.93, 23.492], [7.766, 5.89, 25.447], [7.608, 9.811, 21.853], [5.975, 0.848, 21.41], [6.012, 0.68, 23.483], [4.265, 8.328, 25.495], [6.015, 7.182, 25.074], [0.179, 1.856, 20.828], [6.102, 2.162, 19.661], [9.514, 7.186, 25.071], [7.99, 4.681, 21.807], [3.0, 7.67, 21.11], [6.012, 1.933, 25.067], [7.766, 4.52, 23.974], [4.264, 5.887, 25.451], [8.764, -0.01, 17.046], [0.648, 1.532, 17.8], [8.752, 7.519, 20.841], [5.882, 6.741, 14.001], [8.02, 4.886, 12.859], [6.235, 1.219, 16.886], [5.85, 7.747, 20.578], [4.149, 8.132, 18.334], [3.958, 1.985, 15.243], [5.479, 5.808, 16.932], [2.516, 9.854, 14.89], [6.08, 8.453, 14.1], [2.258, 6.81, 16.805], [2.654, -0.029, 19.916], [7.421, 8.459, 20.058], [1.088, 9.224, 17.108], [0.21, 0.621, 15.187], [8.688, 2.323, 18.764], [0.978, 6.128, 17.909], [3.004, 0.826, 12.458], [3.557, 5.401, 19.37], [3.604, 10.174, 13.514], [4.473, 1.589, 16.826], [9.502, 4.476, 19.751], [6.382, 3.92, 14.651], [7.71, 5.842, 15.749], [9.965, 6.571, 17.25], [3.834, 4.726, 14.793], [7.866, 1.86, 21.421], [0.042, 0.16, 16.781]]}, "run_times": ["melt and quench of 2 cells with the learned potential PET-MAD, 64 runs (172 atoms): 2,215 to 5,011 s each on 4 vCPUs (AMD EPYC, Intel Xeon).", "r²SCAN relaxation, 128 runs (172 atoms): 112 to 2,247 s each on 16 vCPUs (AMD EPYC, Intel Xeon).", "HSE06 single point, 4 runs (172 atoms): 556 to 752 s each on 16 vCPUs (AMD EPYC, Intel Xeon)."]}